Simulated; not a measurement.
{"formula": "Mg10Si3O14(OH)4", "space_group": "Pnnm", "property": "the elastic constants, and the bulk, shear and Young's moduli", "method": {"name": "small strains, starting from the crystal as relaxed in vdW-DF3-opt2", "program": "VASP 6.6.1", "run_in": "vdW-DF3-opt2", "as_run": ["VASP strained the relaxed crystal, in vdW-DF3-opt2."], "in_general": "The cell is strained slightly along each independent direction, its atoms are relaxed, and the elastic constants are read from the stresses, in the ground state's own method and magnetic order. The moduli are Hill's means for a dense polycrystal at 0 K. They say how a perfect crystal gives at first, and nothing of when it yields or breaks. Our DFT code, VASP or ABINIT gives the forces and stresses, and our own scripts fit the constants to them. Outside our DFT code they also relax the atoms, and they correct VASP's stress for its cutoff."}, "notes": ["VASP strained the relaxed crystal, in vdW-DF3-opt2."], "values": {"bulk_modulus_in_GPa": 144, "shear_modulus_in_GPa": 93, "Young's_modulus_in_GPa": 230}, "structure": {"cell": {"a": 5.122, "b": 14.024, "c": 8.76}, "sites": [["Mg", "4e", 0, 0, 0.3414], ["Mg", "4f", 0, 0.5, 0.3219], ["Mg", "4g", 0.3321, 0.1742, 0], ["Mg", "8h", 0.158, 0.8231, 0.176], ["H", "8h", 0.0794, 0.1901, 0.3981], ["Si", "2a", 0, 0, 0], ["Si", "4g", 0.0146, 0.3764, 0], ["O", "4g", 0.0077, 0.2583, 0], ["O", "4g", 0.2949, 0.5862, 0], ["O", "4g", 0.3049, 0.9208, 0], ["O", "8h", 0.0187, 0.247, 0.3415], ["O", "8h", 0.1451, 0.0735, 0.1456], ["O", "8h", 0.1683, 0.4139, 0.157]], "relaxed_in": "vdW-DF3-opt2", "starting_structure": "a published one from the Crystallography Open Database, whose coordinates are uncertain"}, "notes_on_the_results": {"notes": ["Elastic constants in GPa (atoms relaxed under strains of about 1%, x along a and y in the plane of a and b): C₁₁ = 267, C₁₂ = 66.5, C₁₃ = 91.3, C₂₂ = 294, C₂₃ = 72.6, C₃₃ = 273, C₄₄ = 87.2, C₅₅ = 93.7, C₆₆ = 86.6.", "A polycrystal, by Hill's mean: bulk modulus 144 GPa, shear modulus 93.3 GPa, Young's modulus 230 GPa, Poisson's ratio 0.23."]}, "run_times": {"this_calculation": ["The learned potential PET-OMat, finite-difference Hessian to precondition DFT's relaxation, 7 runs (70 atoms): 20 to 75 s each on 4 vCPUs (AMD EPYC), summing to 5.2 min.", "VASP, vdW-DF3-opt2 relaxation in a fixed cell for the elastic constants, 7 runs (70 atoms, 30 k-points): from 15 min (2 steps) to 30 min (5 steps) on 32 vCPUs, summing to 2.7 h.", "Together these used 88 vCPU-hours."]}}